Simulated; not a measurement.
{"formula": "La5ZnSe4", "space_group": "I4/m", "property": "relaxed structure and formation energy", "method": {"name": "r²SCAN+rVV10", "program": "dft"}, "notes": ["A learned potential took the relaxation's first steps, and DFT finished it. No distortion of lower symmetry was looked for, except any that an order of spins or orbitals brings, so the crystal may be unstable against one.", "The hull is built from a list of measured and predicted phases of these elements, in the same method. Most of those were relaxed by a learned potential and then loosely by DFT, which in a few left the potential's cell as it was.", "The states at the Fermi level are averaged over about 0.1 eV.", "A label such as La1 counts that element's sites, in the structure's order.", "The formation energy is relative to double hcp La, hcp Zn and trigonal Se.", "Our list of phases has no other structure of this formula, so none was compared."], "values": {"formation_energy_eV_per_atom": -1.871, "energy_above_hull_meV_per_atom": 12, "cohesive_energy_eV_per_atom": 5.23, "band_gap_eV": 0.0, "states_at_fermi_level_per_eV_per_atom": 0.49, "unenhanced_sommerfeld_coefficient_mJ_per_K2_per_mol_of_atoms": 1.17, "density_g_per_cm3": 6.26, "volume_Å3_per_atom": 28.53, "magnetic_order": "none", "dimensions_of_bonding": 3, "is_polar": false, "nearest_neighbours_Å": {"La–Se": 3.04, "La–Zn": 3.05}, "neighbours": {"La1": "2 Zn at 3.05 Å and 4 Se at 3.07 Å", "La2": "5 Se (1 at 3.04, 3 at 3.05 and 1 at 3.06 Å) and 1 Zn at 3.06 Å", "Zn": "6 La (2 at 3.05 and 4 at 3.06 Å) [octahedron]", "Se": "6 La at 3.04 to 3.07 Å"}, "lowest_mixture_of_other_formulas": [{"formula": "LaSe", "space_group": "Fm-3m", "share_of_atoms": 0.8, "formation_energy_eV_per_atom": -2.274, "structure_is_from": "the Materials Project"}, {"formula": "LaZn", "space_group": "Pm-3m", "share_of_atoms": 0.2, "formation_energy_eV_per_atom": -0.319, "structure_is_from": "the Materials Project"}], "energy_above_that_mixture_meV_per_atom": 12}, "structure": {"cell": {"a": 9.671, "c": 6.101}, "sites": [["La", "2a", 0, 0, 0], ["La", "8h", 0.1997, 0.3992, 0], ["Zn", "2b", 0, 0, 0.5], ["Se", "8h", 0.0994, 0.6981, 0]], "relaxed_in": "r²SCAN+rVV10", "before_relaxation": {"source": "a guess, made by putting other elements into a known structure and scaling its cell", "space_group": "I4/m", "cell": {"a": 9.725, "c": 6.149}, "sites": [["La", "2a", 0, 0, 0], ["La", "8h", 0.1921, 0.397, 0], ["Zn", "2b", 0, 0, 0.5], ["Se", "8h", 0.1019, 0.6994, 0]]}}, "notes_on_the_results": {"notes": ["Through its 4 Se, La1 shares edges with 4 La, and corners with 12 La (La–Se–La 90 to 180°). Through its 5 Se, La2 shares edges with 8 La, and corners with 9 La (La–Se–La 90 to 180°). That count leaves out Zn.", "No lower state came from starting with parallel spins."], "on_the_method": {"known_error": "On compounds with a large volume per atom in our tests, it missed measured formation enthalpies by 0.06 eV per atom and volumes by 1.7% on average. Its competing phases and elements may have used any of our builds. Put on one zero, their energies agreed within 0.13 meV per atom in nine of ten, but about one magnetic run in fifty ended in another state."}}, "run_times": {"relaxation_and_ground_state": ["The learned potential PET-MAD, first guess at the structure, which DFT may not use (10 atoms): 9 s on 4 vCPUs (AMD EPYC).", "r²SCAN+rVV10 single point, 4 runs (10 atoms): from 10 s (108 k-points, light settings) to 19 s (108 k-points, spin-polarised, light settings) on 4 vCPUs, summing to 59 s.", "r²SCAN+rVV10 single point (10 atoms, 320 k-points): 10 s on 16 vCPUs (Intel Xeon).", "r²SCAN+rVV10 relaxation (10 atoms, 160 k-points, 5 steps): 11 s on 16 vCPUs (AMD EPYC).", "r²SCAN+rVV10 single point with band energies (10 atoms, 160 k-points, bands at 112 k-points): 10 s on 16 vCPUs (AMD EPYC).", "Together these used 13 vCPU-minutes."]}}